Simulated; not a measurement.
{"formula": "TeI", "space_group": "C2/m", "property": "phonon spectrum", "method": {"name": "harmonic phonons by finite displacements in r²SCAN+rVV10", "program": "The DFT code for the forces and phonopy 4.13 for the interpolation, with our own scripts for the force constants and sums", "known_error": "In our tests of r²SCAN on insulators without moments, the highest optical frequency at Γ, without any longitudinal shift, was typically 1.3% from the measured one (91 crystals) and the entropy at 298 K 1.2% (62), with nine in ten within about 6 and 4%, but one soft polar mode was 30% too low."}, "notes": ["The force constants are from frozen waves at 6 distinct wavevectors, on a superlattice that is at least 8 Å across.", "The LO–TO splitting is from Born charges and ε∞ found by perturbation theory with r²SCAN.", "The optical frequencies at Γ are without the shift of the longitudinal modes.", "The sums over the modes are given whether or not the crystal survives to each temperature, and leave out anharmonicity and thermal expansion.", "An instability between the calculated wavevectors could be missed, as could a weak one to a uniform strain.", "The Debye temperature is that of a Debye spectrum with the same mean frequency, and can lie far from the usual one, which rests on the sound waves.", "The dispersion's lines are in the reciprocal axes of the conventional cell, and run from Γ up to the wave that doubles the primitive cell. A point with * is interpolated, which is least sure for the lowest branches, and can make a real mode imaginary. At ζ = 0 the longitudinal modes have their shift for that direction. On a superlattice under 10 Å across, a low mode with * can be off by half or more, as one was in our test of HfVGe. Here the interpolation may well make the lowest modes too soft.", "Wavevectors q are in the reciprocal axes of the conventional cell.", "The values leave out spin–orbit coupling.", "The remaining notes are on the crystal's structure and ground state.", "With spin–orbit coupling a gap in r²SCAN+rVV10 is usually too narrow, so it needn't be nearer the real one than the gap without."], "caution": "Some of these results are doubtful; see the notes after them.", "structure": {"cell": {"a": 15.622, "b": 4.199, "c": 12.144, "beta": 128.93}, "sites": [["Te", "4i", 0.0813, 0, 0.3433], ["Te", "4i", 0.302, 0, 0.6833], ["I", "4i", 0.1049, 0, 0.9403], ["I", "4i", 0.3431, 0, 0.3122]], "relaxed_in": "r²SCAN+rVV10", "starting_structure": "a measured one from the Crystallography Open Database"}, "values": {"has_imaginary_modes": false, "highest_frequency_cm-1": 183, "optical_frequencies_at_gamma_cm-1": [31, 31, 40, 44, 45, 45, 50, 55, 58, 61, 65, 100, 102, 110, 110, 112, 114, 163, 163, 166, 168], "highest_longitudinal_frequency_at_gamma_cm-1": 177, "frequencies_at_zone_boundary_cm-1": {"q = (0, 0, 1/2)": [11, 16, 24, 27, 32, 37, 41, 48, 49, 55, 58, 58, 58, 65, 98, 100, 109, 110, 113, 118, 160, 166, 170, 183], "q = (1, 0, 1/2)": [19, 22, 28, 30, 33, 38, 42, 44, 45, 50, 54, 59, 65, 74, 99, 107, 111, 113, 114, 118, 161, 162, 167, 175], "q = (1, 0, 0)": [19, 24, 33, 33, 33, 35, 44, 48, 48, 50, 56, 57, 65, 74, 100, 100, 110, 114, 114, 121, 161, 167, 170, 176], "q = (1/2, 1/2, 1/2)": [32, 38, 42, 50, 50, 52, 54, 55, 65, 67, 68, 70, 72, 74, 96, 96, 100, 102, 118, 120, 141, 143, 160, 161], "q = (1/2, 1/2, 0)": [35, 39, 42, 44, 47, 54, 57, 58, 63, 68, 69, 70, 71, 72, 94, 96, 101, 102, 119, 119, 142, 142, 159, 161]}, "dispersion_cm-1": {"(ζ, 0, 0)": {"ζ = 0": [0, 0, 0, 31, 31, 40, 44, 45, 49, 54, 55, 58, 61, 65, 100, 108, 110, 111, 112, 114, 163, 164, 166, 176], "ζ = 1/4*": [7, 8, 16, 31, 31, 39, 43, 45, 46, 53, 57, 59, 60, 67, 99, 107, 110, 110, 113, 115, 161, 164, 167, 178], "ζ = 1/2*": [13, 17, 26, 31, 31, 38, 44, 45, 46, 52, 56, 60, 61, 70, 99, 105, 110, 112, 113, 117, 160, 164, 168, 179], "ζ = 3/4*": [18, 23, 28, 31, 34, 36, 46, 47, 48, 51, 53, 59, 64, 73, 98, 103, 110, 113, 113, 119, 161, 166, 170, 177], "ζ = 1": [19, 24, 33, 33, 33, 35, 44, 48, 48, 50, 56, 57, 65, 74, 100, 100, 110, 114, 114, 121, 161, 167, 170, 176]}, "(0, ζ, 0)": {"ζ = 0": [0, 0, 0, 31, 31, 41, 44, 45, 45, 50, 55, 61, 65, 100, 100, 102, 110, 111, 114, 134, 163, 163, 166, 168], "ζ = 1/4*": [17, 24, 37, 47, 47, 49, 49, 52, 53, 59, 68, 70, 80, 85, 91, 92, 105, 106, 124, 136, 144, 148, 161, 163], "ζ = 1/2*": [31, 40, 43, 47, 51, 53, 56, 57, 64, 65, 68, 71, 72, 76, 95, 96, 100, 102, 118, 119, 141, 143, 159, 161], "ζ = 3/4*": [33, 34, 37, 37, 49, 49, 51, 52, 56, 57, 70, 74, 77, 85, 93, 93, 106, 110, 127, 128, 142, 148, 161, 168], "ζ = 1": [19, 24, 33, 33, 33, 35, 44, 48, 48, 50, 56, 57, 65, 74, 100, 100, 110, 114, 114, 121, 161, 167, 170, 176]}, "(0, 0, ζ)": {"ζ = 0": [0, 0, 0, 31, 31, 40, 44, 45, 49, 55, 56, 58, 61, 65, 100, 103, 110, 111, 112, 116, 163, 166, 166, 176], "ζ = 1/8*": [4, 4, 11, 31, 31, 39, 43, 46, 50, 53, 58, 58, 60, 65, 100, 102, 109, 110, 113, 116, 162, 165, 167, 177], "ζ = 1/4*": [7, 9, 22, 29, 29, 38, 41, 47, 50, 54, 58, 58, 60, 65, 99, 101, 109, 110, 113, 117, 161, 166, 169, 180], "ζ = 3/8*": [10, 13, 26, 28, 29, 37, 41, 48, 50, 55, 58, 58, 59, 65, 98, 101, 109, 110, 113, 117, 160, 166, 169, 182], "ζ = 1/2": [11, 16, 24, 27, 32, 37, 41, 48, 49, 55, 58, 58, 58, 65, 98, 100, 109, 110, 113, 118, 160, 166, 170, 183]}}, "density_of_states": {"bin_width_cm-1": 10, "percent_of_modes": [0, 2, 4, 9, 12, 14, 7, 8, 3, 7, 7, 6, 4, 2, 4, 4, 6, 1, 0]}, "mean_frequency_cm-1": 83, "mean_frequency_by_element_cm-1": {"Te": 98, "I": 69}, "debye_temperature_of_the_mean_frequency_K": 160, "widest_gap_cm-1": 0, "zero_point_energy_meV_per_atom": 15.5, "vibrational_free_energy_meV_per_atom": {"50 K": 13, "100 K": 3, "200 K": -33, "298 K": -81, "600 K": -273, "1000 K": -587}, "vibrational_entropy_J_per_K_mol_atoms": {"50 K": 12.7, "100 K": 25.9, "200 K": 42.0, "298 K": 51.7, "600 K": 68.9, "1000 K": 81.7}, "isochoric_heat_capacity_J_per_K_mol_atoms": {"50 K": 15.9, "100 K": 21.7, "200 K": 24.0, "298 K": 24.5, "600 K": 24.8, "1000 K": 24.9}, "isochoric_specific_heat_at_298_K_J_per_g_K": 0.193, "mean_on_site_force_constant_N_per_m": {"Te": 87, "I": 46}, "rms_displacement_along_one_axis_at_298_K_Å": null, "rms_displacement_along_one_axis_at_0_K_Å": null, "rms_displacement_by_axis_at_298_K_Å": null}, "measured": ["Measured on TeI (α, P-1): Debye temperature 111 K (calorimetric, low-temperature limit, from 1.5 to 5 K).", "Measured on TeI (α, P-1): standard entropy 101 J/(mol K) (298 K, e.m.f. of galvanic cells).", "Measured on TeI (α, P-1): standard entropy 108.7 J/(mol K) (298.15 K, specific heat).", "Measured on TeI (α, P-1): standard entropy 101.6 J/(mol K) (298.15 K, e.m.f.)."], "ground_state": {"method": "r²SCAN+rVV10", "program": "dft", "energy_above_hull_meV_per_atom": 0, "magnetic_order": "none"}, "notes_on_the_results": {"notes": ["No mode is imaginary at the wavevectors that were calculated. Between them the interpolation dips to 7i cm⁻¹ in a few modes, which is probably its own error. Calculated directly at q = (1/8, 1/8, 0), where it gave 5i, the lowest mode is 12 cm⁻¹.", "The zone's boundary is listed only where a wave doubles the cell. The softest mode there has 59% of its kinetic energy on Te and 41% on I, and moves the atoms mostly along b.", "The spectrum has no gap wider than 6 cm⁻¹.", "The displacements are unsettled and may be far off, and the sums at 50 to 200 K are less sure than the rest, since they rest on the longest waves, which the interpolation makes too soft.", "The remaining notes are on the crystal's structure and ground state.", "At its size, the gap in r²SCAN+rVV10 is typically 20 to 40% too narrow, by our tests, and can be under half the real one."]}, "run_times": {"this_property": ["r²SCAN+rVV10 single point, 78 runs: from 12 s (8 atoms, 192 k-points) to 3.1 min (64 atoms, 24 k-points) on 16 vCPUs, summing to 66 min.", "r²SCAN DFPT permittivity and Born charges with their ground state (8 atoms, 81 k-points, 192-point k-mesh for the density and further k-points of its own for the field's response): 6.3 min on 4 vCPUs (Intel Xeon 6975P-C).", "phonopy, phonon spectrum and thermal properties from given force constants (8 atoms): 4 s on 4 vCPUs (AMD EPYC).", "phonopy, phonon density of states from given force constants (8 atoms): 2 s on 4 vCPUs (AMD EPYC).", "phonopy, phonon dispersion from given force constants (8 atoms): 2 s on 4 vCPUs (AMD EPYC).", "Together these used 18 vCPU-hours."]}}